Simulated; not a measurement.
{"formula": "MgSn3Se4", "space_group": "R-3m", "property": "band gap", "method": {"name": "HSE06, without phonons or spin–orbit coupling, but for the values that name the coupling", "program": "dft", "known_error": "In our tests HSE06 closed several narrow gaps, of up to 0.3 eV, and an optical one of 0.75 eV. A zero can also be false where the real crystal has a lower symmetry."}, "notes": ["The calculation keeps the crystal's symmetry, so it could miss a gap that needs orbitals or charges to order, or atoms to pair."], "caution": "The crystal's structure or ground state is in some doubt; see the notes after the results.", "structure": {"cell": {"a": 4.149, "c": 40.916}, "sites": [["Mg", "3a", 0, 0, 0], ["Sn", "3b", 0, 0, 0.5], ["Sn", "6c", 0, 0, 0.2528], ["Se", "6c", 0, 0, 0.1234], ["Se", "6c", 0, 0, 0.369]], "relaxed_in": "r²SCAN+rVV10", "starting_structure": "a calculated one from the Alexandria database"}, "values": {"band_gap_eV": 0.0, "band_gap_with_spin_orbit_eV": 0.0}, "ground_state": {"method": "r²SCAN+rVV10", "program": "dft", "energy_above_hull_meV_per_atom": 73, "band_gap_eV": 0.0, "band_gap_with_spin_orbit_eV": 0.0, "magnetic_order": "none"}, "notes_on_the_results": {"notes": ["The bands touch, cross or nearly do, so any gap is under 0.05 eV.", "The band edges aren't followed once the gap has closed, so how far the bands overlap or have crossed is unknown.", "When HSE06 is made self-consistent with spin–orbit coupling, any gap is still under 0.05 eV.", "The remaining notes are on the crystal's structure and ground state.", "The ground state's bands, in r²SCAN+rVV10, touch or overlap only slightly, and that functional can close a real gap."]}, "run_times": {"this_property": ["HSE06 single point with band energies (8 atoms, 100 k-points, bands at 4 k-points): 32 s on 16 vCPUs (AMD EPYC).", "HSE06+SOC single point with band energies (8 atoms, 100 k-points, bands at 2 k-points): 2.2 min on 32 vCPUs (AMD EPYC).", "Together these used 78 vCPU-minutes."]}}